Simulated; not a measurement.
{"formula": "Cs3RbTe2O8", "space_group": "P-3m1", "property": "Bader charges", "method": {"name": "r²SCAN, with Bader's analysis of the density", "program": "our DFT code", "known_error": "In our tests on over 100 crystals, our DFT code's and VASP's mean charges of an element differed by 0.01 e in the median, and by about 0.3 e at most, in perchlorates, where our DFT code's match a calculation with all the electrons."}, "notes": ["A Bader charge is not an oxidation state: in a salt it's usually smaller, and in an alloy it also counts how the atoms share the space.", "Our own script averages the atoms' charges, and gives any maximum of the density on a bond between two like atoms of a non-metal or metalloid to those atoms.", "The values leave out spin–orbit coupling.", "The remaining notes are on the crystal's structure and ground state.", "The gap in r²SCAN is typically 20 to 30% too narrow, by our tests."], "values": {"mean_charges_e": {"Cs": 0.89, "Rb": 0.89, "Te": 3.11, "O": -1.22}, "mean_basin_volumes_Å3": {"Cs": 37.1, "Rb": 24.8, "Te": 13.2, "O": 20.3}}, "structure": {"cell": {"a": 6.641, "c": 8.495}, "sites": [["Cs", "1a", 0, 0, 0], ["Cs", "2d", "1/3", "2/3", 0.3373], ["Rb", "1b", 0, 0, 0.5], ["Te", "2d", "1/3", "2/3", 0.791], ["O", "2d", "1/3", "2/3", 1.0044], ["O", "6i", 0.1858, 0.8142, 0.7114]], "relaxed_in": "r²SCAN", "starting_structure": "a calculated one, made by putting other elements into a structure from the Materials Project or the Crystallography Open Database and relaxing it with the learned potential PET-OMat"}, "ground_state": {"method": "r²SCAN", "program": "our DFT code", "energy_above_hull_meV_per_atom": 0, "magnetic_order": "none"}, "run_times": {"this_property": ["Our DFT code, r²SCAN single point with Bader charges (14 atoms, 144 k-points): 27 s on 4 vCPUs (Intel Xeon)."]}}